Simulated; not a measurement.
{"property": "adsorption energy", "adsorbate": "EtI", "adsorbate_name": "iodoethane", "adsorbate_formula": "C2H5I", "surface": "α-cristobalite SiO₂(101) with 4.9 single silanols per nm²", "series": ["Adsorption of ethyl compounds, EtX, on α-cristobalite SiO₂(101) with 4.9 single silanols per nm², changing the head group X", "Adsorption of EtI on hydroxylated crystalline oxides, changing the oxide", "Adsorption of EtI on the metals, nitrides and oxides that meet in selective deposition, changing the surface"], "definition": "The energy of the slab with one adsorbate, less those of the relaxed clean slab and the free adsorbate, so that a negative one means binding. It has no zero-point, thermal or spin–orbit term.", "method": "Plane-wave PAW DFT, with a dipole correction and Gaussian smearing of 0.01 eV, extrapolated to none. r²SCAN+rVV10 relaxed the slabs at a cutoff of 570 eV with the Γ point. rev-vdW-DF2, RPBE-D3, HSE06-D3 and ωB97M-V are self-consistent single points on those structures, at 510 eV (570 for ωB97M-V). D3 is the dftd3 library's, with zero damping for RPBE and Becke–Johnson damping for HSE06. The free adsorbate is in a box, at Γ. The DFT code's cutoffs are the middle of a smooth edge, and its single points have its search for lower electronic states. The slab's runs have no spin, and that with the adsorbate was tested for a magnetic state.", "slab": "The slab was cut from the bulk crystal, with two sheets of tetrahedra. Its lowest layers are held at the bulk's places, and their cut bonds are capped with H. Its top was annealed with the learned potential PET-MAD-S 1.6, and r²SCAN+rVV10 then chose among several forms. Its cell has 64 O, 32 Si and 16 H, and one adsorbate on one side, which is 0.61 per nm².", "search": "The learned potential PET-MAD with D3 proposed poses from 80 starts and 48 further moves. DFT took a few steps in 10 trials, and went on to relax 4. The search was for the whole molecule, and didn't look for its reactions, whose products may lie much lower. Starts were put in contact, so a barrier may lie between the gas and a structure here.", "known_errors": "Against 14 measured energies of small molecules on hydroxylated silica, r²SCAN+rVV10 failed our check. It missed them by 0.51 eV on average (95% of their mean), mostly binding too strongly, and changes between like cases by 0.30 eV (326%). The other methods' errors in the energies were 83% in rev-vdW-DF2, 78% in RPBE-D3, 101% in HSE06-D3 and 93% in ωB97M-V. All but one of those cases set a powder against the best site of a small patch of glass, which has deep hollows and strained Si. They leave out additions across a Si–O bond, by a rule made after the first results. On quartz, the one crystal, r²SCAN+rVV10's error was 5%. None of those adsorbates had I. In 76 adsorptions of molecules on silicon and, less often, its oxide and nitride, mostly weak ones, the mean differences from our values corrected to CCSD(T) were 8% (0.05 eV) for r²SCAN+rVV10, 10% for rev-vdW-DF2, 12% for ωB97M-V, 15% for RPBE-D3 and 17% for HSE06-D3. In 70 random cases, two searches that were at least as thorough as this one differed by over 0.05 eV in five (by up to 1.2 eV, or about 50%), and in a sixth only one of them found a minimum with the molecule whole. So a lower structure is missed in a few per cent or more. In 25 cases, 1.3 to 2 times the area moved the energy by 0.02 eV on average (1%), and 0.19 at most. In 27 cases on nine crystalline faces, a slab half as thick again moved it by 0.01 eV on average (1%) and 0.08 at most, but on rutile TiO₂(110) the thickness moved it by up to 0.3 eV (12%).", "adsorption_energy_eV": {"r²SCAN+rVV10": -0.51, "rev-vdW-DF2": -0.46, "RPBE-D3": -0.47, "HSE06-D3": -0.59, "ωB97M-V": -0.51}, "agreement": "The 5 functionals agree on the sign. They span 0.13 eV, or 25% of r²SCAN+rVV10's value.", "log10_of_the_desorption_rate_per_s": {"about": "Only an estimate, which takes the binding energy for the barrier. Its prefactor of 1e16 per second is assumed, and could be off by two or three powers of ten. Each 0.1 eV of error in the energy is about another, and r²SCAN+rVV10 mostly binds too strongly, so the true rate is probably higher, and may lie outside the range. A reaction may come first.", "150 °C": {"r²SCAN+rVV10": 10, "range_over_the_functionals": [9, 11]}, "300 °C": {"r²SCAN+rVV10": 12, "range_over_the_functionals": [11, 12]}}, "in_r²SCAN+rVV10": {"geometry": {"about": "A bond here is a distance within 0.4 Å of the sum of two covalent radii, or 0.3 Å with H.", "binding": "No atom of it is within bonding distance of the surface. It accepts 1 hydrogen bond.", "hydrogen_bonds_ang": [{"surface O–H···I": 2.59}], "height_of_its_lowest_C_over_the_outermost_O_ang": 1.2, "its_most_changed_bonds_free_and_adsorbed_ang": {"I–C": [[2.167, 2.182]], "C–H": [[1.089, 1.093], [1.094, 1.091], [1.086, 1.087], [1.086, 1.087]], "C–C": [[1.508, 1.506]]}, "largest_move_in_the_slab_but_for_H_ang": {"O": 0.32}, "shortest_distance_to_its_periodic_images_ang": 9.03}, "parts_of_the_energy_eV": {"straining_the_slab": 0.07, "straining_the_adsorbate": 0.0, "joining_the_two_in_those_shapes": -0.58}, "rVV10's_term_within_the_whole_eV": -0.25, "bader_charges_e": {"net_on_the_adsorbate's_atoms": 0.05, "at_its_closest_bonds_before_and_after": {"surface H (which had bonds to 1 O)": [0.62, 0.6], "adsorbate I (which had bonds to 1 C)": [-0.04, -0.04]}}, "dipole_of_the_free_adsorbate_debye": 2.11, "shift_of_the_vacuum_level_on_adsorption_eV": -0.05, "other_relaxed_structures": [{"binding": "No atom of it is within bonding distance of the surface, and it has no ordinary hydrogen bond.", "energy_from_the_same_zero_eV": -0.4}], "structure": {"about": "In Å, from the slab's nearest atom, with z along the outward normal.", "cell_ang": [[12.857, 0.0, 0.0], [-2.052, 12.692, 0.0], [0.0, 0.0, 29.0]], "adsorbate": ["C -3.01 -0.99 1.38", "C -2.22 -2.14 0.80", "I -0.15 -2.12 1.49", "H -2.62 -0.03 1.04", "H -3.00 -1.01 2.47", "H -4.04 -1.08 1.04", "H -2.14 -2.10 -0.28", "H -2.57 -3.12 1.11"], "nearest_atoms_of_the_slab": ["H 0.00 0.00 0.00", "O -5.82 -2.49 -0.43", "O -1.76 -0.60 -2.55", "O -0.55 -3.88 -1.76", "O -4.26 -0.74 -1.75", "O -3.14 -4.03 -2.20", "O -2.17 -5.56 -0.39", "O -0.09 0.58 -0.77", "H -5.62 -3.44 -0.39", "Si -1.82 -4.88 -1.83", "Si -5.53 -1.74 -1.84", "Si -0.24 -0.15 -2.22", "Si -3.23 0.05 -2.72", "O 0.61 -1.52 -2.28", "H -1.73 -6.39 -0.16", "H -4.48 -5.80 -0.41", "Si 0.50 -3.08 -2.69", "O -3.09 1.61 -2.31"]}}, "orbital_levels_from_the_vacuum_eV": {"about": "A thin slab's edges differ from a thick crystal's, and may be those of either face. An empty level within 1.2 eV of the vacuum is left out.", "r²SCAN+rVV10": {"clean_slab_over_the_whole_zone": {"highest_filled": -8.31, "lowest_empty": -1.59}, "free_adsorbate": {"highest_filled": -6.31, "lowest_empty": -1.49}, "with_the_adsorbate_on_the_mesh": {"highest_filled": -6.73, "lowest_empty": -1.93, "shares_of_those_on_the_adsorbate": [0.95, 0.88]}}, "HSE06": {"clean_slab_over_the_whole_zone": {"highest_filled": -9.17, "lowest_empty": -1.4}, "free_adsorbate": {"highest_filled": -6.82, "lowest_empty": -1.26}, "with_the_adsorbate_on_the_mesh": {"highest_filled": -7.2, "lowest_empty": -1.59, "shares_of_those_on_the_adsorbate": [0.95, 0.84]}}}, "runs_below": "They are those on the slab with its adsorbate, and any that ran out of memory. The references' had like inputs, and are left out with their warnings. The first steps were stopped after six on purpose, which the DFT code can call a failure.", "run_times": ["search for poses with the learned potential PET-MAD-S 1.6.0 and D3 (120 atoms): 1,326 s on 16 vCPUs (AMD EPYC).", "r²SCAN+rVV10 first steps from several poses in the DFT code, 3 runs (120 atoms): 261 to 492 s each on 8 vCPUs (AMD EPYC).", "r²SCAN+rVV10 relaxation, 4 runs (120 atoms): 32 to 115 s each on 8 vCPUs (AMD EPYC).", "run in the DFT code that needed more memory: 128 s on 8 vCPUs (AMD EPYC).", "r²SCAN+rVV10 single point (120 atoms): 94 s on 16 vCPUs (AMD EPYC).", "r²SCAN+rVV10 single point, 2 runs (120 atoms): 118 to 135 s each on 8 vCPUs (AMD EPYC).", "rev-vdW-DF2 and RPBE single points (120 atoms): 62 s on 8 vCPUs (AMD EPYC).", "HSE06 single point (120 atoms): 18 s on one H200.", "ωB97M-V single point (120 atoms): 28 s on one H200."]}